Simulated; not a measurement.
{"formula": "Na3B6O10Cl", "space_group": "P2_12_12_1", "property": "relaxed structure and formation energy", "method": {"name": "r²SCAN", "program": "dft", "known_error": "On oxides and halides in our tests, it missed measured formation enthalpies by 0.07 eV per atom and volumes by 1% on average. Its competing phases and elements may have used any of our builds. Put on one zero, their energies agreed within 0.13 meV per atom in nine of ten, but about one magnetic run in fifty ended in another state."}, "notes": ["The hull is built from a list of measured and predicted phases of these elements, in the same method. Most of those were relaxed by a learned potential and then loosely by DFT, which in a few left the potential's cell as it was.", "A label such as Na1 counts that element's sites, in the structure's order.", "The formation energy is relative to bcc Na, α-rhombohedral B, O₂ molecules and Cl₂ molecules.", "Our list of phases has no other structure of this formula, so none was compared.", "The gap in r²SCAN is typically 20 to 30% too narrow, by our tests."], "structure": {"cell": {"a": 7.454, "b": 9.893, "c": 12.788}, "sites": [["Na", "4a", 0.028, 0.2388, 0.2535], ["Na", "4a", 0.0556, 0.2081, 0.7577], ["Na", "4a", 0.0907, 0.9919, 0.0638], ["B", "4a", 0.0137, 0.7281, 0.9744], ["B", "4a", 0.0271, 0.265, 0.9794], ["B", "4a", 0.1203, 0.4973, 0.9325], ["B", "4a", 0.2407, 0.6306, 0.5893], ["B", "4a", 0.2538, 0.3684, 0.5907], ["B", "4a", 0.2555, 0.5, 0.7568], ["O", "4a", -0.0032, 0.1138, 0.5845], ["O", "4a", 0.0201, 0.3735, 0.9145], ["O", "4a", 0.0648, 0.6497, 0.5435], ["O", "4a", 0.0749, 0.3432, 0.5522], ["O", "4a", 0.1205, 0.7374, 0.0617], ["O", "4a", 0.1356, 0.2598, 0.066], ["O", "4a", 0.1843, 0.4991, 0.0449], ["O", "4a", 0.23, 0.6186, 0.7033], ["O", "4a", 0.2242, 0.4961, 0.363], ["O", "4a", 0.2425, 0.6213, 0.2052], ["Cl", "4a", 0.1745, 0.9793, 0.2766]], "relaxed_in": "r²SCAN", "before_relaxation": {"source": "a measured one from the Crystallography Open Database", "space_group": "P2_12_12_1", "cell": {"a": 7.437, "b": 9.938, "c": 12.804}, "sites": [["Na", "4a", 0.0252, 0.241, 0.2543], ["Na", "4a", 0.0522, 0.2095, 0.7571], ["Na", "4a", 0.1312, 0.9968, 0.0573], ["B", "4a", 0.0169, 0.7308, 0.9763], ["B", "4a", 0.0227, 0.2667, 0.9805], ["B", "4a", 0.1141, 0.4977, 0.934], ["B", "4a", 0.24, 0.6298, 0.5884], ["B", "4a", 0.2478, 0.3693, 0.5902], ["B", "4a", 0.2486, 0.499, 0.7564], ["O", "4a", 0.0027, 0.1153, 0.5809], ["O", "4a", 0.0076, 0.3767, 0.9189], ["O", "4a", 0.0638, 0.65, 0.5424], ["O", "4a", 0.0693, 0.346, 0.5504], ["O", "4a", 0.1282, 0.7388, 0.0605], ["O", "4a", 0.136, 0.2615, 0.0652], ["O", "4a", 0.1856, 0.4999, 0.0447], ["O", "4a", 0.2279, 0.6175, 0.7026], ["O", "4a", 0.2354, 0.4983, 0.3616], ["O", "4a", 0.248, 0.6218, 0.2042], ["Cl", "4a", 0.1809, 0.9837, 0.28]]}}, "values": {"formation_energy_eV_per_atom": -2.511, "energy_above_hull_meV_per_atom": 0, "cohesive_energy_eV_per_atom": 6.01, "band_gap_eV": 5.9, "gap_is_direct": true, "least_direct_gap_eV": 5.9, "density_g_per_cm3": 2.32, "volume_Å3_per_atom": 11.79, "magnetic_order": "none", "dimensions_of_bonding": 3, "is_polar": false, "nearest_neighbours_Å": {"B–O": 1.36, "Na–O": 2.36, "Na–Cl": 2.75}, "neighbours": {"Na1": "4 O at 2.38 to 2.61 Å and 2 Cl at 2.81 and 2.84 Å", "Na2": "6 O at 2.36 to 2.95 Å and 1 Cl at 2.75 Å [3 more O at 3.52 to 3.62 Å]", "Na3": "5 O at 2.38 to 2.67 Å and 1 Cl at 2.79 Å", "B1, B2 and B6": "3 O at 1.36 to 1.37 Å", "B3, B4 and B5": "4 O at 1.44 to 1.51 Å", "O1, O2 and O9": "2 B at 1.36 to 1.46 Å (121 to 123° apart) and 1 Na at 2.44 to 2.60 Å", "O3 and O4": "2 B at 1.36 to 1.45 Å (131 to 133° apart) and 2 Na (1 at 2.38 to 2.43 and 1 at 2.76 to 2.95 Å)", "O5, O6 and O10": "2 B at 1.37 to 1.47 Å (121 to 123° apart) and 2 Na at 2.36 to 2.67 Å", "O7": "3 B at 1.51 Å", "O8": "2 B at 1.37 and 1.47 Å (124° apart) and 2 Na at 2.36 and 2.38 Å", "Cl": "4 Na at 2.75 to 2.84 Å"}, "shortest_distances_of_other_pairs_Å": {"Na–B": 2.9, "Na–Na": 3.47}, "lowest_mixture_of_other_formulas": [{"formula": "Na2B8O13", "space_group": "P2_1/c", "share_of_atoms": 0.46, "formation_energy_eV_per_atom": -2.567, "structure_is_from": "the Materials Project"}, {"formula": "Na3B7O12", "space_group": "P-1", "share_of_atoms": 0.44, "formation_energy_eV_per_atom": -2.548, "structure_is_from": "the Materials Project"}, {"formula": "NaCl", "space_group": "Fm-3m", "share_of_atoms": 0.1, "formation_energy_eV_per_atom": -2.098, "structure_is_from": "the Materials Project"}], "energy_above_that_mixture_meV_per_atom": 0}, "measured": ["Measured at an unlisted temperature: a = 7.437 Å, b = 9.938 Å and c = 12.804 Å (Bai et al., Inorganic Chemistry, 2014; COD 4341162). The relaxed volume is 0.3% smaller. In the measured cell, the relaxed fractional coordinates put the farthest atom 0.32 Å from its measured place.", "Measured: volume 11.83 Å³/atom (296 K, diffraction)."], "notes_on_the_results": {"notes": ["DFT reaches this structure both by itself and after a learned potential has taken the relaxation's first steps. No distortion of lower symmetry was looked for, except any that an order of spins or orbitals brings, so the crystal may be unstable against one.", "Through its 4 O and 2 Cl, Na1 shares edges with 3 Na and 2 B, and corners with 4 Na (Na–O/Cl–Na 114 to 153°) and 4 B. Through its 6 O and 1 Cl, Na2 shares edges with 1 Na and 4 B, and corners with 5 Na and 4 B. Through its 5 O and 1 Cl, Na3 shares edges with 2 Na and 2 B, and corners with 3 Na (Na–Cl/O–Na 96 to 143°) and 6 B. Through its 3 to 4 O, each B shares edges with 0 to 2 Na, and corners with 1 to 5 Na and 3 to 5 B (B–O–B 118 to 133°).", "The relaxed crystal is itself among the listed phases, one from the Materials Project, and the Materials Project or the COD lists a sample in its space group.", "No moments survive from a start with parallel spins.", "The band gap is direct, at Γ."]}, "run_times": {"relaxation_and_ground_state": ["The learned potential PET-MAD, first guess at the structure, which DFT may not use (80 atoms): 19 s on 4 vCPUs (Intel Xeon).", "r²SCAN single point, 3 runs (80 atoms): from 29 s to 49 s (both of those: 12 k-points, spin-polarised) on 16 vCPUs (Intel Xeon), summing to 1.9 min.", "r²SCAN relaxation, 2 runs (80 atoms): 24 s (8 k-points, 6 steps) and 35 s (12 k-points, 7 steps) on 16 vCPUs (Intel Xeon).", "r²SCAN single point with band energies, 2 runs (80 atoms, 12 k-points): 22 s (bands at 4 k-points) and 75 s (bands at 47 k-points) on 16 vCPUs (Intel Xeon).", "Together these used 72 vCPU-minutes."]}}